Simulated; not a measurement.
{"formula": "Ba3MnGe2O8", "space_group": "P-3m1", "property": "effective masses", "method": {"name": "r²SCAN+U without spin–orbit coupling or phonons, as the bare bands' conductivity masses, averaged over each edge's carriers at 300 K", "program": "The DFT code and BoltzTraP2 26.3.1"}, "notes": ["A carrier's mass is the harmonic mean over directions.", "The distance to the next band is the least at one k-point, among the states within 0.1 eV of the edge.", "The masses are averaged over magnetic domains.", "The moments are held in their order, which a real crystal may have lost at 300 K. Another order, even of nearly the same energy, can halve or double a heavy mass.", "Values are capped at 50 mₑ. A heavier mass is only rough, and the interpolation's noise can make it far too light.", "These masses can depend strongly on the U, and with the same U two codes differed by a quarter in one of our tests. Real carriers in such a crystal may hop as small polarons, which are left out.", "The remaining notes are on the crystal's structure and ground state.", "In our tests on oxides of divalent Mn or Ni, the gap in r²SCAN with a U was mostly too narrow, by up to 1.8 eV.", "r²SCAN+U can choose the wrong magnetic order, or give one to a crystal that really has none."], "caution": "Some of these results are doubtful; see the notes after them.", "structure": {"cell": {"a": 5.784, "c": 7.429}, "sites": [["Ba", "1a", 0, 0, 0], ["Ba", "2d", "1/3", "2/3", 0.3419], ["Mn", "1b", 0, 0, 0.5], ["Ge", "2d", "1/3", "2/3", 0.779], ["O", "2d", "1/3", "2/3", 0.0103], ["O", "6i", 0.1707, 0.8293, 0.6846]], "relaxed_in": "r²SCAN+U (U = 1.7 eV on Mn)", "starting_structure": "a calculated one from the Alexandria database"}, "values": {"electron_mass_mₑ": 0.4, "electron_density_of_states_mass_mₑ": 0.39, "effective_density_of_conduction_states_at_300_K_per_cm3": 6.1e+18, "distance_to_the_next_conduction_band_of_its_spin_eV": 1.03, "hole_mass_mₑ": 3.3, "hole_masses_by_direction_mₑ": {"in the ab plane": 2.2, "along c": "over 50"}, "hole_density_of_states_mass_mₑ": 7.7, "effective_density_of_valence_states_at_300_K_per_cm3": 5.4e+20, "distance_to_the_next_valence_band_of_its_spin_eV": 0.1}, "ground_state": {"method": "r²SCAN+U", "program": "dft", "energy_above_hull_meV_per_atom": 4, "magnetic_order": "antiferromagnetic"}, "notes_on_the_results": {"notes": ["Holes: 2.17 mₑ in the ab plane and 780 along c, with a harmonic mean of 3.26. Their density-of-states mass, with all bands and valleys, is 7.69 mₑ. At the edge's own wavevector, the next band of its spin lies 0.27 eV lower. Among the states within 0.1 eV of the edge, that vertical distance falls to about 0.10 eV.", "The magnetic cell is twice as large as the crystal's primitive cell. That folds the bands, so the next band can be the same one, brought from another wavevector."], "on_the_method": {"known_error": "We have no test on magnets or on bands as narrow as its holes', whose masses depend strongly on the functional and the U, and whose real carriers often hop as small polarons."}}, "run_times": {"this_property": ["r²SCAN+U single point with band energies, 6 runs (28 atoms, 144 k-points, spin-polarised): from 42 s (bands at 41 k-points) to 2.9 min (bands at 320 k-points) on 16 vCPUs (AMD EPYC), summing to 11 min.", "BoltzTraP2, band interpolation and Boltzmann transport (28 atoms, 6 bands, 504 irreducible k-points): 16 s on 4 vCPUs (Intel Xeon).", "Together these used 2.9 vCPU-hours."]}}